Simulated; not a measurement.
{"formula": "Ti2Cu3Ga3", "space_group": "Pmmm", "property": "orbital make-up of the electronic states", "method": {"name": "r²SCAN, with Löwdin's projections of the states", "program": "our DFT code", "known_error": "In our tests on 61 crystals, our DFT code and VASP agreed within 0.05 eV on a centre and 1 point on a share nine times in ten, but another choice of orbitals often changes a share by 10 to 60% of itself, and typically moves a centre by 0.1 eV, or by 0.3 for an early metal's d and 0.7 for a metal's p."}, "notes": ["Our DFT code projects the states on free atoms' orbitals, made orthogonal by Löwdin's method, and our own script averages over energy, so counts and shares are approximate.", "A shell's centre is the mean energy of the middle 80% of its filled states, over all its element's atoms, and its marks are the means around their 10% and 90% points. Its count includes its share of the bonds, so a formally empty shell has one too.", "Energies are from the Fermi level, and states are counted down to −12 eV, or −17 for Ti 3d, Ga 4s and Ga 4p. A shell may have gaps between its marks, so its centre is a mean and needn't be a level. Weight in a distant band can pull a mark far out, and the centre too.", "Densities of states are of both spins, and are converged to about 5%, except beside narrow peaks and in dips. Those at the Fermi level are averaged over about 0.1 eV, so beside a steep edge they take in its tail.", "The rest of the states lies in shells that aren't named, such as most elements' outer s, or in no orbital, as between the atoms. Most metals' empty p shells aren't projected on, so their neighbours' counts and shares take in part of that weight."], "values": {"filled_shells": {"Ti 3d": {"electrons_per_atom": 3.1, "centre_eV": -1.58, "lower_mark_eV": -4.9, "upper_mark_eV": -0.2}, "Cu 3d": {"electrons_per_atom": 9.7, "centre_eV": -3.07, "lower_mark_eV": -4.0, "upper_mark_eV": -1.9}, "Ga 4s": {"electrons_per_atom": 1.2, "centre_eV": -6.6, "lower_mark_eV": -9.5, "upper_mark_eV": -1.8}, "Ga 4p": {"electrons_per_atom": 2.5, "centre_eV": -3.35, "lower_mark_eV": -7.5, "upper_mark_eV": -0.6}}, "states_at_the_fermi_level_per_eV_per_atom": 0.6, "mean_states_per_eV_per_atom_in_ranges_from_the_fermi_level": {"−1.5 to 0 eV": 0.68, "−0.3 to 0 eV": 0.81, "0 to 0.3 eV": 0.56, "0 to 1.5 eV": 0.39}, "shares_at_the_fermi_level_percent": {"Ti 3d": 62, "Ga 4p": 16, "Cu 3d": 13, "Ga 4s": 1, "the rest": 8}, "states_at_the_fermi_level_per_eV_per_atom_of_its_element": {"Ti 3d": 1.49, "Cu 3d": 0.2, "Ga 4s": 0.024, "Ga 4p": 0.25}}, "structure": {"cell": {"a": 3.878, "b": 3.922, "c": 7.354}, "sites": [["Ti", "2q", 0, 0, 0.2517], ["Cu", "1e", 0, 0.5, 0], ["Cu", "2t", 0.5, 0.5, 0.2387], ["Ga", "1b", 0.5, 0, 0], ["Ga", "1d", 0.5, 0, 0.5], ["Ga", "1g", 0, 0.5, 0.5]], "relaxed_in": "r²SCAN", "starting_structure": "a calculated one from the Alexandria database"}, "ground_state": {"method": "r²SCAN", "program": "our DFT code", "energy_above_hull_meV_per_atom": 63, "magnetic_order": "none"}, "notes_on_the_results": {"notes": ["Within 1.5 eV of the Fermi level the density of states, per eV and atom and averaged over about 0.1 eV, is highest (0.92) at −0.20 eV. Within 1.5 eV of the Fermi level it is lowest (0.27) at +1.30 eV."]}, "run_times": {"this_property": ["Our DFT code, r²SCAN single point with density of states (8 atoms, 405 k-points, 2,601-point k-mesh for the density of states): 22 s on 16 vCPUs (AMD EPYC)."]}}